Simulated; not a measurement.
{"formula": "LiHo3Ge2O8F2", "space_group": "C2/c", "property": "point defect", "of": {"defect": "O vacancy", "site": ["O", "8f", 0.2285, 0.4055, 0.6712]}, "method": {"name": "DD-RSH-CAM supercell at one k-point, with the atoms held where r²SCAN left them after a search in PBEsol, and corrected for its size", "program": "VASP 6.6.1, with our DFT code for the band gap and the permittivities, and pydefect 0.10.1 for the correction", "known_error": "Seven anion vacancies' levels were 0.2 eV from measured ones on average."}, "notes": ["In our tests on nine oxides of Zn, Cd or main-group metals, DD-RSH-CAM's gap was always wider than the measured one, by 0.7 eV on average. So this gap may be too wide, and levels may lie nearer one edge or both than is given.", "The remaining notes are on the crystal's structure and ground state.", "Ho is calculated as trivalent, with its 4f electrons held in the core, so their moment and levels are left out. Its PAW file is pslibrary's, regenerated with an added f projector that was set by agreement with VASP.", "The gap in r²SCAN is usually too narrow, but the 4f levels that are left out, above all Pr's and Tb's, can really lie inside a wide gap, and make the real one narrower still."], "caution": "Some of these results are doubtful; see the notes after them.", "structure": {"cell": {"a": 17.533, "b": 5.04, "c": 11.574, "beta": 130.71}, "sites": [["Li", "4c", 0.25, 0.25, 0], ["Ho", "4e", 0, 0.7104, 0.25], ["Ho", "8f", 0.1212, 0.2939, 0.1496], ["Ge", "8f", 0.1455, 0.2645, 0.4901], ["O", "8f", 0.0329, 0.4229, 0.4283], ["O", "8f", 0.1321, 0.0796, 0.9756], ["O", "8f", 0.1556, 0.4313, 0.3665], ["O", "8f", 0.2285, 0.4055, 0.6712], ["F", "8f", 0.0701, 0.0929, 0.6676]], "relaxed_in": "r²SCAN", "starting_structure": "a measured one from the Crystallography Open Database"}, "values": {"host_band_gap_eV": 8.1, "stable_charges": [2, 0], "further_charges_may_be_stable": true, "transition_levels": [{"charges": "+2/0", "above_valence_band_eV": 4.34, "below_conduction_band_eV": 3.75}]}, "ground_state": {"method": "r²SCAN", "program": "our DFT code", "energy_above_hull_meV_per_atom": 7, "magnetic_order_without_4f_moments": "none"}, "notes_on_the_results": {"notes": ["Charges from +2 to 0 were calculated, in a supercell of 96 atoms whose images lie 11.6 Å apart. There, at one mean-value k-point, away from Γ, VASP relaxed eight defect structures with PBEsol, and then, with r²SCAN, the best at each charge that the defect held. A relaxation stops, often at its first step in the second functional, once it is predicted to gain under 4 meV more in the first or 8 meV in the second, and that gain is counted. One that runs out of steps may have up to 50 meV left. The size correction (after Kumagai and Oba) uses a static permittivity of 11.4 to 16.5 by axis. Of three sites it is on the one that is lowest at a charge of +2, by 0.37 and 0.76 eV in PBEsol. Its other charges were started only there, and on another site its levels may differ. Of the four sites that O has, only three were calculated.", "VASP then ran DD-RSH-CAM on three of the defect's structures and on the perfect cell, with the atoms held. Those are the states that were stable in r²SCAN or might become so, and the hybrid hasn't tested any other charge. The valence-band top is the perfect cell's highest level, moved by r²SCAN's step from its k-point to the true top, and the gap of 8.1 eV is DD-RSH-CAM's by our DFT code. The 4f electrons of Ho are held in the core, so any band edge, level or trapping that they would bring is left out. DD-RSH-CAM's share of exact exchange falls from 100% at short range to 30% at long range, which is the inverse of the crystal's electronic permittivity, and is half way between at 0.3 Å.", "As the Fermi level rises through the gap, the defect's charge goes from +2 to 0. (+2/0) lies 4.34 eV above the valence-band top and 3.75 eV below the conduction-band bottom. It takes more than one electron at once (negative U), and there the charge +1 lies 0.52 eV higher. No negative state was found to be stable in the gap.", "Counting from the valence-band top, the study from r²SCAN's energies, in HSE06's gap of 6.2 eV, has (+2/0) at 2.87 eV. That puts (+2/0) 3.30 eV below HSE06's conduction-band bottom.", "At a charge of +2, its nearest Ge (at first 1.74 Å away) moves about 0.15 Å outwards. At a charge of 0, its nearest Ge (at first 1.74 Å away) moves about 0.3 Å inwards.", "At a charge of 0, DD-RSH-CAM leaves a force of 1.3 eV/Å, net of any in the perfect cell, on an atom, so that state might gain up to some tenths of an eV by relaxing.", "No run was made at a negative charge, since the search stops where PBEsol shows no level of the defect's own for more electrons, so such a state isn't ruled out."]}, "run_times": {"this_property": ["Our DFT code, r²SCAN DFPT permittivity and Born charges with their ground state (32 atoms, 24 k-points, 24-point k-mesh for the field's response in a reduced basis): 3.9 min on 16 vCPUs (AMD EPYC).", "Our DFT code, RPA@r²SCAN dielectric matrix at one q-point with its ground state (32 atoms, 3 k-points, 1,617 empty bands, 150 eV screening cutoff): 1.8 min on 16 vCPUs (Intel Xeon).", "Our DFT code, DD-RSH-CAM single point (32 atoms, 24 k-points): 2.7 min on 16 vCPUs (AMD EPYC).", "Our DFT code, r²SCAN single point (32 atoms, 24 k-points): 35 s on 4 vCPUs (Intel Xeon).", "Our DFT code, HSE06 single point (32 atoms, 24 k-points): 2.0 min on 16 vCPUs (AMD EPYC).", "Our DFT code, r²SCAN single point with band energies (32 atoms, 72 k-points, bands at 4 k-points): 17 s on 16 vCPUs (Intel Xeon).", "Our DFT code, r²SCAN DFPT Γ-point phonons, permittivity and Born charges with their ground state (32 atoms, 24 k-points, 24-point k-mesh for the field's response in a reduced basis): 26 min on 16 vCPUs (Intel Xeon).", "pydefect, finite-size charge corrections, 10 runs: 2 to 3 s each on 4 vCPUs (AMD EPYC), summing to 24 s.", "Its runs, timed or not, include those on the perfect crystal, and the semilocal search for the defect's structures."]}}